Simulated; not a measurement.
{"formula": "LiLaO2", "space_group": "P2_1/c", "property": "orbital make-up of the electronic states", "method": {"name": "r²SCAN, with Löwdin's projections of the states", "program": "our DFT code", "known_error": "In our tests on 61 crystals, our DFT code and VASP agreed within 0.05 eV on a centre and 1 point on a share nine times in ten, but another choice of orbitals often changes a share by 10 to 60% of itself, and typically moves a centre by 0.1 eV, or by 0.3 for an early metal's d and 0.7 for a metal's p."}, "notes": ["Our DFT code projects the states on free atoms' orbitals, made orthogonal by Löwdin's method, and our own script averages over energy, so counts and shares are approximate.", "A shell's centre is the mean energy of the middle 80% of its filled states, over all its element's atoms, and its marks are the means around their 10% and 90% points. Its count includes its share of the bonds, so a formally empty shell has one too.", "What a shell has below the lowest energy that is counted, as in the 2s bands of N, O and F, is left out, so its count can be short.", "Energies are from the valence-band top, and states are counted down to −12 eV. A shell may have gaps between its marks, so its centre is a mean and needn't be a level. Weight in a distant band can pull a mark far out, and the centre too.", "The shares of the highest filled and the lowest empty state are means over any states that are degenerate with them. Those within 0.3 eV can differ, since a flatter band nearby can outweigh that state.", "The rest of the states lies in shells that aren't named, such as most elements' outer s, or in no orbital, as between the atoms. Most metals' empty p shells aren't projected on, so their neighbours' counts and shares take in part of that weight.", "The d shell of La is wide enough to take in part of the neighbours' states, so its weight in the filled states can be too high.", "The f shell of La is empty in the free atom, so its count is mixed in from other states, and its weight in the filled states depends much on the projection.", "r²SCAN puts the empty f levels of La too low, so their share of the lowest empty states can be too high.", "The remaining notes are on the crystal's structure and ground state.", "The gap in r²SCAN is typically 20 to 30% too narrow, by our tests."], "values": {"filled_shells": {"La 5d": {"electrons_per_atom": 1.2, "centre_eV": -1.96, "lower_mark_eV": -2.7, "upper_mark_eV": -0.9}, "La 4f": {"electrons_per_atom": 0.2, "centre_eV": -1.08, "lower_mark_eV": -2.2, "upper_mark_eV": -0.4}, "O 2p": {"electrons_per_atom": 4.9, "centre_eV": -1.38, "lower_mark_eV": -2.5, "upper_mark_eV": -0.4}}, "shares_within_0.3_eV_of_the_valence_band_top_percent": {"O 2p": 91, "La 4f": 3, "La 5d": 2, "the rest": 4}, "shares_within_0.3_eV_of_the_conduction_band_bottom_percent": {"La 5d": 70, "La 4f": 15, "O 2p": 10, "the rest": 5}, "shares_of_the_highest_filled_state_percent": {"O 2p": 93, "La 4f": 3, "La 5d": 2, "the rest": 3}, "shares_of_the_lowest_empty_state_percent": {"La 5d": 81, "O 2p": 10, "La 4f": 6, "the rest": 3}}, "structure": {"cell": {"a": 5.858, "b": 6.205, "c": 5.891, "beta": 101.9}, "sites": [["Li", "4e", 0.167, 0.1431, 0.1948], ["La", "4e", 0.298, 0.5709, 0.1988], ["O", "4e", 0.0748, 0.6293, 0.7979], ["O", "4e", 0.4072, 0.239, 0.9857]], "relaxed_in": "r²SCAN", "starting_structure": "a calculated one from the Materials Project"}, "ground_state": {"method": "r²SCAN", "program": "our DFT code", "energy_above_hull_meV_per_atom": 10, "magnetic_order": "none"}, "run_times": {"this_property": ["Our DFT code, r²SCAN single point with density of states (16 atoms, 100 k-points, 900-point k-mesh for the density of states): 28 s on 16 vCPUs (AMD EPYC)."]}}